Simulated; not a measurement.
{"formula": "Ba10Ta10O21N9", "space_group": "Pmmm", "property": "electric field gradients and quadrupole couplings", "method": {"name": "r²SCAN", "program": "dft", "known_error": "In our tests on 74 crystals, 83 quadrupole couplings of various elements lay typically 10% from the measured ones, and within 25% four times in five, though small ones can be far off."}, "notes": ["The gradients are for atoms at rest. Vzz is the tensor's principal value of largest size. A coupling is the size of eQVzz/h, for the isotope's tabulated quadrupole moment Q (Stone, IAEA, INDC(NDS)-0833, 2021). A site's number counts its element's sites in the structure's order.", "Spin–orbit coupling is left out, which can move the gradients at and beside Ta. In our tests it moved some heavy elements' by next to nothing, and Bi's in Bi₂Se₃ by over half."], "caution": "Some of these results are doubtful; see the notes after them.", "structure": {"cell": {"a": 4.094, "b": 4.099, "c": 41.133}, "sites": [["Ba", "1a", 0, 0, 0], ["Ba", "1c", 0, 0, 0.5], ["Ba", "2q", 0, 0, 0.0997], ["Ba", "2q", 0, 0, 0.1993], ["Ba", "2q", 0, 0, 0.298], ["Ba", "2q", 0, 0, 0.4], ["Ta", "2t", 0.5, 0.5, 0.0499], ["Ta", "2t", 0.5, 0.5, 0.1497], ["Ta", "2t", 0.5, 0.5, 0.2498], ["Ta", "2t", 0.5, 0.5, 0.3521], ["Ta", "2t", 0.5, 0.5, 0.4511], ["O", "1f", 0.5, 0.5, 0], ["O", "2r", 0, 0.5, 0.0499], ["O", "2r", 0, 0.5, 0.1497], ["O", "2r", 0, 0.5, 0.2495], ["O", "2r", 0, 0.5, 0.3484], ["O", "2r", 0, 0.5, 0.4497], ["O", "2s", 0.5, 0, 0.3489], ["O", "2s", 0.5, 0, 0.4497], ["O", "2t", 0.5, 0.5, 0.0998], ["O", "2t", 0.5, 0.5, 0.1995], ["O", "2t", 0.5, 0.5, 0.2991], ["N", "1h", 0.5, 0.5, 0.5], ["N", "2s", 0.5, 0, 0.0499], ["N", "2s", 0.5, 0, 0.1497], ["N", "2s", 0.5, 0, 0.2497], ["N", "2t", 0.5, 0.5, 0.3985]], "relaxed_in": "r²SCAN", "starting_structure": "a calculated one from the Materials Project"}, "values": {"sites": {"Ba1": {"Vzz_1e21_V_per_m2": 8.95, "asymmetry": 0.01, "isotope": "137Ba", "quadrupole_coupling_size_MHz": 51.1, "highest_NQR_line_MHz": 25.5}, "Ba2": {"Vzz_1e21_V_per_m2": 7.54, "asymmetry": 0.01, "isotope": "137Ba", "quadrupole_coupling_size_MHz": 43.0, "highest_NQR_line_MHz": 21.5}, "Ba3": {"Vzz_1e21_V_per_m2": 8.9, "asymmetry": 0.02, "isotope": "137Ba", "quadrupole_coupling_size_MHz": 50.8, "highest_NQR_line_MHz": 25.4}, "Ba4": {"Vzz_1e21_V_per_m2": 8.38, "asymmetry": 0.07, "isotope": "137Ba", "quadrupole_coupling_size_MHz": 47.8, "highest_NQR_line_MHz": 23.9}, "Ba5": {"Vzz_1e21_V_per_m2": 3.47, "asymmetry": 0.71, "isotope": "137Ba", "quadrupole_coupling_size_MHz": 19.8, "highest_NQR_line_MHz": 10.7}, "Ba6": {"Vzz_1e21_V_per_m2": 7.21, "asymmetry": 0.07, "isotope": "137Ba", "quadrupole_coupling_size_MHz": 41.1, "highest_NQR_line_MHz": 20.6}, "Ta1": {"Vzz_1e21_V_per_m2": -45.8, "asymmetry": 0.04, "isotope": "181Ta", "quadrupole_coupling_size_MHz": 3509, "highest_NQR_line_MHz": 752}, "Ta2": {"Vzz_1e21_V_per_m2": -45.4, "asymmetry": 0.02, "isotope": "181Ta", "quadrupole_coupling_size_MHz": 3482, "highest_NQR_line_MHz": 746}, "Ta3": {"Vzz_1e21_V_per_m2": -42.9, "asymmetry": 0.08, "isotope": "181Ta", "quadrupole_coupling_size_MHz": 3288, "highest_NQR_line_MHz": 704}, "Ta4": {"Vzz_1e21_V_per_m2": -21.2, "asymmetry": 0.02, "isotope": "181Ta", "quadrupole_coupling_size_MHz": 1623, "highest_NQR_line_MHz": 348}, "Ta5": {"Vzz_1e21_V_per_m2": -29.3, "asymmetry": 0.03, "isotope": "181Ta", "quadrupole_coupling_size_MHz": 2243, "highest_NQR_line_MHz": 481}, "O1": {"Vzz_1e21_V_per_m2": -3.69, "asymmetry": 0.73, "isotope": "17O", "quadrupole_coupling_size_MHz": 2.28, "highest_NQR_line_MHz": 0.631}, "O2": {"Vzz_1e21_V_per_m2": -3.66, "asymmetry": 0.68, "isotope": "17O", "quadrupole_coupling_size_MHz": 2.26, "highest_NQR_line_MHz": 0.632}, "O3": {"Vzz_1e21_V_per_m2": -3.61, "asymmetry": 0.7, "isotope": "17O", "quadrupole_coupling_size_MHz": 2.23, "highest_NQR_line_MHz": 0.621}, "O4": {"Vzz_1e21_V_per_m2": -3.27, "asymmetry": 0.86, "isotope": "17O", "quadrupole_coupling_size_MHz": 2.02, "highest_NQR_line_MHz": 0.547}, "O5": {"Vzz_1e21_V_per_m2": 3.08, "asymmetry": 0.95, "isotope": "17O", "quadrupole_coupling_size_MHz": 1.91, "highest_NQR_line_MHz": 0.509}, "O6": {"Vzz_1e21_V_per_m2": 2.47, "asymmetry": 0.97, "isotope": "17O", "quadrupole_coupling_size_MHz": 1.53, "highest_NQR_line_MHz": 0.407}, "O7": {"Vzz_1e21_V_per_m2": -3.19, "asymmetry": 0.98, "isotope": "17O", "quadrupole_coupling_size_MHz": 1.97, "highest_NQR_line_MHz": 0.524}, "O8": {"Vzz_1e21_V_per_m2": 2.55, "asymmetry": 0.94, "isotope": "17O", "quadrupole_coupling_size_MHz": 1.58, "highest_NQR_line_MHz": 0.422}, "O9": {"Vzz_1e21_V_per_m2": -3.68, "asymmetry": 0.73, "isotope": "17O", "quadrupole_coupling_size_MHz": 2.27, "highest_NQR_line_MHz": 0.629}, "O10": {"Vzz_1e21_V_per_m2": -3.54, "asymmetry": 0.74, "isotope": "17O", "quadrupole_coupling_size_MHz": 2.19, "highest_NQR_line_MHz": 0.604}, "O11": {"Vzz_1e21_V_per_m2": -2.29, "asymmetry": 0.97, "isotope": "17O", "quadrupole_coupling_size_MHz": 1.42, "highest_NQR_line_MHz": 0.377}, "N1": {"Vzz_1e21_V_per_m2": -2.85, "asymmetry": 0.0, "Vzz_axis": "along c (towards a neighbouring Ta)", "isotope": "14N", "quadrupole_coupling_size_MHz": 1.41, "highest_NQR_line_MHz": 1.06}, "N2": {"Vzz_1e21_V_per_m2": -2.72, "asymmetry": 0.02, "Vzz_axis": "along b (towards a neighbouring Ta)", "isotope": "14N", "quadrupole_coupling_size_MHz": 1.34, "highest_NQR_line_MHz": 1.01}, "N3": {"Vzz_1e21_V_per_m2": -2.71, "asymmetry": 0.0, "Vzz_axis": "along b (towards a neighbouring Ta)", "isotope": "14N", "quadrupole_coupling_size_MHz": 1.34, "highest_NQR_line_MHz": 1.01}, "N4": {"Vzz_1e21_V_per_m2": -2.75, "asymmetry": 0.06, "Vzz_axis": "along b (towards a neighbouring Ta)", "isotope": "14N", "quadrupole_coupling_size_MHz": 1.36, "highest_NQR_line_MHz": 1.04}, "N5": {"Vzz_1e21_V_per_m2": -2.82, "asymmetry": 0.06, "Vzz_axis": "along c (towards a neighbouring Ta)", "isotope": "14N", "quadrupole_coupling_size_MHz": 1.4, "highest_NQR_line_MHz": 1.07}}}, "ground_state": {"method": "r²SCAN", "program": "dft", "energy_above_hull_meV_per_atom": 52, "magnetic_order": "none"}, "notes_on_the_results": {"notes": ["By Löwdin's projections, N1's p orbital along the axis of Vzz holds 1.46 electrons, and the two across it 1.37 each on average; N4's p orbital along the axis of Vzz holds 1.48 electrons, and the two across it 1.38 each on average; N5's p orbital along the axis of Vzz holds 1.46 electrons, and the two across it 1.37 each on average. These counts move charge from anions to cations, so they compare only between sites with like neighbours, and to about 0.03 electron. In our tests an imbalance of under 0.2 electron followed the gradient poorly.", "At Ba1, Ba2, Ba3, Ba4, Ba5, Ba6, Ta1, Ta2, Ta3, Ta4, Ta5, O1, O2, O3, O4, O5, O6, O7, O8, O9, O10 and O11, a coarser mesh of k-points may change the gradient by up to a quarter, or by 0.04 × 10²¹ V/m² where it is small.", "Where the asymmetry is near 1, Vzz's sign and axis say little."]}, "run_times": {"this_property": ["r²SCAN single point with electric field gradients, 2 runs (50 atoms): 67 s (90 k-points) and 1.9 min (140 k-points) on 16 vCPUs (Intel Xeon).", "r²SCAN single point (50 atoms, 140 k-points): 2.6 min on 16 vCPUs (Intel Xeon).", "Together these used 90 vCPU-minutes."]}}